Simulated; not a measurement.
{"formula": "InAlO3", "space_group": "P6_3/mmc", "property": "electric field gradients and quadrupole couplings", "method": {"name": "r²SCAN", "program": "dft", "known_error": "In our tests on 74 crystals, 83 quadrupole couplings of various elements lay typically 10% from the measured ones, and within 25% four times in five, though small ones can be far off."}, "notes": ["The gradients are for atoms at rest. Vzz is the tensor's principal value of largest size. A coupling is the size of eQVzz/h, for the isotope's tabulated quadrupole moment Q (Stone, IAEA, INDC(NDS)-0833, 2021). A site's number counts its element's sites in the structure's order.", "Spin–orbit coupling is left out, which can move the gradients at and beside In. In our tests it moved some heavy elements' by next to nothing, and Bi's in Bi₂Se₃ by over half.", "The remaining notes are on the crystal's structure and ground state.", "The gap in r²SCAN is typically 20 to 30% too narrow, by our tests."], "caution": "The crystal's structure or ground state is in some doubt; see the notes after the results.", "structure": {"cell": {"a": 3.251, "c": 11.871}, "sites": [["In", "2a", 0, 0, 0], ["Al", "2c", "1/3", "2/3", 0.25], ["O", "2b", 0, 0, 0.25], ["O", "4f", "1/3", "2/3", 0.0917]], "relaxed_in": "r²SCAN", "starting_structure": "a calculated one from the Materials Project"}, "values": {"sites": {"In": {"Vzz_1e21_V_per_m2": 6.77, "asymmetry": 0.0, "isotope": "115In", "quadrupole_coupling_size_MHz": 126, "highest_NQR_line_MHz": 21.1}, "Al": {"Vzz_1e21_V_per_m2": -1.92, "asymmetry": 0.0, "Vzz_axis": "along c (towards a neighbouring O)", "isotope": "27Al", "quadrupole_coupling_size_MHz": 6.81, "highest_NQR_line_MHz": 2.04}, "O1": {"Vzz_1e21_V_per_m2": -9.27, "asymmetry": 0.0, "isotope": "17O", "quadrupole_coupling_size_MHz": 5.74, "highest_NQR_line_MHz": 1.72}, "O2": {"Vzz_1e21_V_per_m2": 0.64, "asymmetry": 0.0, "isotope": "17O", "quadrupole_coupling_size_MHz": 0.399, "highest_NQR_line_MHz": 0.12}}}, "ground_state": {"method": "r²SCAN", "program": "dft", "energy_above_hull_meV_per_atom": 32, "magnetic_order": "none"}, "notes_on_the_results": {"notes": ["By Löwdin's projections, Al's p orbital along the axis of Vzz holds 0.44 electrons, and the two across it 0.38 each on average. These counts move charge from anions to cations, so they compare only between sites with like neighbours, and to about 0.03 electron. In our tests an imbalance of under 0.2 electron followed the gradient poorly.", "The remaining notes are on the crystal's structure and ground state.", "Learned potentials relaxed some other structures of this formula and put them higher, and DFT didn't calculate them, so one may still be lower."]}, "run_times": {"this_property": ["r²SCAN single point with electric field gradients (10 atoms, 576 k-points): 5 s on 4 vCPUs (AMD EPYC).", "r²SCAN single point (10 atoms, 576 k-points): 6 s on 4 vCPUs (AMD EPYC).", "Together these used 44 vCPU-seconds."]}}